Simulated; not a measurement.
{"formula": "KCu3O(SO4)2Cl", "space_group": "Pnma", "property": "effective masses", "method": {"name": "r²SCAN without spin–orbit coupling or phonons, as the bare bands' conductivity masses, averaged over each edge's carriers at 300 K", "program": "The DFT code and BoltzTraP2 26.3.1"}, "notes": ["A carrier's mass is the harmonic mean over directions.", "The distance to the next band is the least at one k-point, among the states within 0.1 eV of the edge.", "The moments are held in their order, which a real crystal may have lost at 300 K. Another order, even of nearly the same energy, can halve or double a heavy mass.", "Values are capped at 50 mₑ. A heavier mass is only rough, and the interpolation's noise can make it far too light.", "Coordinates of k are in the reciprocal axes of the conventional cell.", "The remaining notes are on the crystal's structure and ground state.", "A measured crystal that otherwise matches it is reported with a distortion to a lower symmetry, which the calculated one lacks.", "r²SCAN can choose the wrong magnetic order, or give one to a crystal that really has none."], "caution": "Some of these results are doubtful; see the notes after them.", "structure": {"cell": {"a": 9.725, "b": 7.096, "c": 12.855}, "sites": [["K", "4c", 0.1391, 0.25, 0.4257], ["Cu", "4a", 0, 0, 0], ["Cu", "4c", 0.1524, 0.25, 0.8524], ["Cu", "4c", 0.2215, 0.25, 0.0933], ["S", "4c", 0.3336, 0.25, 0.6455], ["S", "4c", 0.4303, 0.25, 0.2895], ["Cl", "4c", 0.3606, 0.25, 0.942], ["O", "4c", 0.0775, 0.25, 0.9908], ["O", "4c", 0.0839, 0.25, 0.2138], ["O", "4c", 0.2078, 0.25, 0.7078], ["O", "4c", 0.3877, 0.25, 0.1777], ["O", "4c", 0.4578, 0.25, 0.7094], ["O", "8d", 0.1229, 0.5818, 0.8435], ["O", "8d", 0.1714, 0.5805, 0.0756]], "relaxed_in": "r²SCAN", "starting_structure": "a measured one from the Crystallography Open Database"}, "values": {"electron_mass_mₑ": 10, "electron_masses_by_direction_mₑ": {"along b": 6.8, "along c": 6.8, "along a": "over 50"}, "electron_density_of_states_mass_mₑ": 7.5, "effective_density_of_conduction_states_at_300_K_per_cm3": 5.2e+20, "conduction_bottom_at": "zone-boundary point k = (0.5, 0.5, 0)", "distance_to_the_next_conduction_band_of_its_spin_eV": 0.0, "hole_mass_mₑ": 22, "hole_masses_by_direction_mₑ": {"along c": 18, "along a": 20, "along b": 30}, "hole_density_of_states_mass_mₑ": 11, "effective_density_of_valence_states_at_300_K_per_cm3": 8.9e+20, "valence_top_at": "zone-boundary point k = (0.5, 0, 0)", "distance_to_the_next_valence_band_of_its_spin_eV": 0.0}, "ground_state": {"method": "r²SCAN", "program": "dft", "energy_above_hull_meV_per_atom": 0, "magnetic_order": "antiferromagnetic"}, "notes_on_the_results": {"notes": ["Electrons, whose edge lies at the zone-boundary point k = (0.5, 0.5, 0): 6.81 mₑ along b, 6.81 along c and 420 along a, with a harmonic mean of 10.1. Their density-of-states mass, with all bands and valleys, is 7.53 mₑ. At the edge's own wavevector, the next band of its spin lies 0.12 eV higher. Among the states within 0.1 eV of the edge, that vertical distance falls to zero.", "The valence band comes within 0.02 eV of its top at the zone-boundary point k = (0.5, 0.5, 0) too.", "HSE06 puts the conduction bottom at zone-boundary point k = (0, 0.5, 0), so the electrons' masses may differ from these.", "The gap of these bands, 1.21 eV, is well under HSE06's, 3.62, but HSE06 can overstate the gaps of such compounds, so either may be the nearer.", "The remaining notes are on the crystal's structure and ground state.", "The crystal's relaxation began in space group Pna2_1 with 64 atoms in the primitive cell, and ended within 0.03 Å of the higher symmetry of space group Pnma.", "In its magnetic order, a distortion shifts atoms by up to 0.03 Å, which is averaged out in the structure that is given.", "Without a U, the gap in r²SCAN of a compound with moments on an open d shell can be several times too narrow."], "on_the_method": {"known_error": "We have no test on magnets or on bands as narrow as its electrons' and holes', whose masses depend strongly on the functional, and whose real carriers often hop as small polarons."}}, "run_times": {"this_property": ["r²SCAN single point with band energies, 8 runs (64 atoms, 48 k-points, spin-polarised): from 2.7 min (bands at 37 k-points) to 15 min (bands at 160 k-points) on 16 vCPUs, summing to 68 min.", "BoltzTraP2, band interpolation and Boltzmann transport (64 atoms, 32 bands, 328 irreducible k-points): 7 s on 4 vCPUs (Intel Xeon).", "Together these used 18 vCPU-hours."]}}